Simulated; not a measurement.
{"formula": "Cu2MgGeTe4", "space_group": "I-42m", "property": "phonon spectrum", "method": {"name": "harmonic phonons by finite displacements in r²SCAN+rVV10", "program": "The DFT code for the forces and phonopy 4.13 for the interpolation, with our own scripts for the force constants and sums", "known_error": "In our tests of r²SCAN on insulators without moments, the highest optical frequency at Γ, without any longitudinal shift, was typically 1.3% from the measured one (91 crystals) and the entropy at 298 K 1.2% (62), with nine in ten within about 6 and 4%, but one soft polar mode was 30% too low."}, "notes": ["The force constants are from frozen waves at 4 distinct wavevectors, on a superlattice that is at least 12 Å across.", "The LO–TO splitting is from Born charges and ε∞ found by perturbation theory with r²SCAN.", "The optical frequencies at Γ are without the shift of the longitudinal modes.", "The sums over the modes are given whether or not the crystal survives to each temperature, and leave out anharmonicity and thermal expansion.", "An instability between the calculated wavevectors could be missed, as could a weak one to a uniform strain.", "The Debye temperature is that of a Debye spectrum with the same mean frequency, and can lie far from the usual one, which rests on the sound waves.", "The dispersion's lines are in the reciprocal axes of the conventional cell, and run from Γ up to the wave that doubles the primitive cell. A point with * is interpolated, which is least sure for the lowest branches, and can make a real mode imaginary. At ζ = 0 the longitudinal modes have their shift for that direction.", "Wavevectors q are in the reciprocal axes of the conventional cell.", "The values leave out spin–orbit coupling.", "The remaining notes are on the crystal's structure and ground state.", "The ground state's two gaps alone don't show whether spin–orbit coupling has inverted the bands.", "r²SCAN+rVV10 puts Cu's and Ag's filled d levels too high, so such a compound's gap is typically 0.6 to 1.1 eV too narrow, and can close.", "With spin–orbit coupling a gap in r²SCAN+rVV10 is usually too narrow, unless the bands are inverted, so it needn't be nearer the real one than the gap without."], "structure": {"cell": {"a": 6.142, "c": 11.887}, "sites": [["Cu", "4d", 0, 0.5, 0.25], ["Mg", "2a", 0, 0, 0], ["Ge", "2b", 0, 0, 0.5], ["Te", "8i", 0.2379, 0.2379, 0.3636]], "relaxed_in": "r²SCAN+rVV10", "starting_structure": "a calculated one from the Alexandria database"}, "values": {"has_imaginary_modes": false, "highest_frequency_cm-1": 274, "optical_frequencies_at_gamma_cm-1": [47, 47, 64, 76, 76, 83, 127, 135, 141, 144, 157, 157, 172, 176, 176, 211, 211, 220, 242, 242, 267], "highest_longitudinal_frequency_at_gamma_cm-1": 274, "frequencies_at_zone_boundary_cm-1": {"q = (1/2, 1/2, 0)": [34, 40, 41, 43, 44, 53, 67, 74, 113, 116, 128, 134, 159, 160, 162, 165, 175, 178, 213, 216, 228, 244, 247, 263], "q = (0, 0, 1)": [39, 39, 50, 51, 51, 61, 61, 63, 90, 92, 144, 148, 155, 159, 159, 166, 176, 176, 215, 215, 220, 247, 247, 273], "q = (1/2, 0, 1/2)": [41, 46, 54, 58, 61, 66, 74, 85, 92, 106, 117, 132, 148, 150, 171, 172, 177, 178, 214, 216, 220, 247, 250, 252]}, "dispersion_cm-1": {"(ζ, 0, 0)": {"ζ = 0": [0, 0, 0, 47, 47, 64, 76, 77, 83, 127, 135, 141, 144, 157, 158, 172, 176, 177, 211, 213, 220, 242, 253, 267], "ζ = 1/4*": [26, 32, 46, 49, 58, 61, 72, 74, 86, 121, 128, 137, 144, 154, 162, 175, 175, 178, 212, 215, 219, 244, 253, 260], "ζ = 1/2*": [44, 46, 52, 53, 66, 69, 70, 85, 92, 111, 112, 132, 147, 151, 170, 173, 176, 178, 215, 218, 219, 247, 251, 251], "ζ = 3/4*": [43, 48, 52, 54, 56, 63, 65, 71, 96, 96, 129, 138, 153, 154, 169, 170, 175, 177, 216, 217, 219, 246, 249, 264], "ζ = 1": [39, 39, 50, 51, 51, 61, 61, 63, 90, 92, 144, 148, 155, 159, 159, 166, 176, 176, 215, 215, 220, 247, 247, 273]}, "(ζ, ζ, 0)": {"ζ = 0": [0, 0, 0, 47, 47, 64, 76, 77, 83, 127, 135, 141, 144, 157, 158, 172, 176, 177, 211, 213, 220, 242, 253, 267], "ζ = 1/8*": [16, 21, 37, 48, 52, 62, 74, 75, 85, 125, 132, 139, 144, 158, 158, 174, 176, 177, 212, 214, 219, 243, 253, 263], "ζ = 1/4*": [29, 41, 50, 53, 55, 65, 67, 71, 88, 122, 127, 135, 146, 159, 159, 175, 175, 177, 214, 215, 221, 244, 252, 258], "ζ = 3/8*": [36, 46, 46, 49, 51, 54, 61, 77, 100, 121, 127, 134, 153, 160, 161, 170, 175, 178, 214, 216, 225, 246, 247, 260], "ζ = 1/2": [34, 40, 41, 43, 44, 53, 67, 74, 113, 116, 128, 134, 159, 160, 162, 165, 175, 178, 213, 216, 228, 244, 247, 263]}, "(0, 0, ζ)": {"ζ = 0": [0, 0, 0, 47, 47, 64, 76, 76, 83, 127, 135, 141, 145, 157, 157, 172, 176, 176, 211, 211, 221, 242, 242, 274], "ζ = 1/4*": [14, 14, 25, 47, 47, 62, 75, 75, 80, 128, 137, 137, 148, 158, 158, 172, 176, 176, 212, 212, 221, 243, 243, 274], "ζ = 1/2*": [26, 26, 48, 48, 49, 57, 70, 70, 73, 121, 138, 141, 152, 158, 158, 170, 176, 176, 214, 214, 221, 245, 245, 273], "ζ = 3/4*": [35, 35, 49, 49, 52, 65, 65, 65, 71, 108, 142, 146, 154, 159, 159, 168, 176, 176, 215, 215, 220, 247, 247, 273], "ζ = 1": [39, 39, 50, 51, 51, 61, 61, 63, 90, 92, 144, 148, 155, 159, 159, 166, 176, 176, 215, 215, 220, 247, 247, 273]}}, "density_of_states": {"bin_width_cm-1": 20, "percent_of_modes": [0, 4, 17, 12, 3, 5, 8, 9, 16, 0, 9, 3, 11, 2]}, "mean_frequency_cm-1": 138, "mean_frequency_by_element_cm-1": {"Cu": 126, "Mg": 225, "Ge": 176, "Te": 112}, "debye_temperature_of_the_mean_frequency_K": 264, "widest_gap_cm-1": 33, "branch_groups": [{"branches": 18, "range_cm-1": [0, 178], "kinetic_energy_percent": {"Te": 60, "Cu": 33}}, {"branches": 3, "range_cm-1": [211, 228], "kinetic_energy_percent": {"Ge": 68, "Te": 29}}, {"branches": 3, "range_cm-1": [242, 274], "kinetic_energy_percent": {"Mg": 84, "Te": 13}}], "zero_point_energy_meV_per_atom": 25.6, "vibrational_free_energy_meV_per_atom": {"50 K": 24, "100 K": 18, "200 K": -7, "298 K": -43, "600 K": -197, "1000 K": -462}, "vibrational_entropy_J_per_K_mol_atoms": {"50 K": 6.8, "100 K": 16.4, "200 K": 30.7, "298 K": 40.0, "600 K": 57.0, "1000 K": 69.6}, "isochoric_heat_capacity_J_per_K_mol_atoms": {"50 K": 10.1, "100 K": 17.8, "200 K": 22.6, "298 K": 23.8, "600 K": 24.7, "1000 K": 24.8}, "isochoric_specific_heat_at_298_K_J_per_g_K": 0.26, "mean_on_site_force_constant_N_per_m": {"Cu": 70, "Mg": 78, "Ge": 154, "Te": 121}, "rms_displacement_along_one_axis_at_298_K_Å": {"Cu": 0.137, "Mg": 0.134, "Ge": 0.107, "Te": 0.113}, "rms_displacement_along_one_axis_at_0_K_Å": {"Cu": 0.053, "Mg": 0.063, "Ge": 0.043, "Te": 0.041}, "rms_displacement_by_axis_at_298_K_Å": {"Cu": {"c": 0.141, "perpendicular to c": 0.135}, "Mg": {"c": 0.141, "perpendicular to c": 0.13}, "Ge": {"c": 0.101, "perpendicular to c": 0.109}, "Te": {"c": 0.112, "perpendicular to c": 0.113}}}, "ground_state": {"method": "r²SCAN+rVV10", "program": "dft", "energy_above_hull_meV_per_atom": 31, "magnetic_order": "none"}, "notes_on_the_results": {"notes": ["The zone's boundary is listed only where a wave doubles the cell. The softest mode there has 62% of its kinetic energy on Te and 38% on Cu, and moves the atoms mostly perpendicular to c. Cu moves furthest."]}, "run_times": {"this_property": ["r²SCAN+rVV10 single point (8 atoms, 256 k-points): 18 s on 4 vCPUs (AMD EPYC).", "r²SCAN+rVV10 single point, 34 runs: from 14 s (8 atoms, 256 k-points) to 48 s (16 atoms, 128 k-points) on 16 vCPUs (AMD EPYC), summing to 20 min.", "r²SCAN DFPT permittivity and Born charges with their ground state (8 atoms, 200 k-points, further k-points of its own for the field's response): 4.5 min on 4 vCPUs (Intel Xeon).", "phonopy, phonon spectrum and thermal properties from given force constants (8 atoms): 2 s on 4 vCPUs (AMD EPYC).", "phonopy, phonon density of states from given force constants (8 atoms): 2 s on 4 vCPUs (AMD EPYC).", "phonopy, phonon dispersion from given force constants (8 atoms): 1 s on 4 vCPUs (AMD EPYC).", "Together these used 5.7 vCPU-hours."]}}